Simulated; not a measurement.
{"formula": "C13H12N4O2S2", "space_group": "P-1", "property": "effective masses", "method": {"name": "r²SCAN+rVV10 without spin–orbit coupling or phonons, as the bare bands' conductivity masses, averaged over each edge's carriers at 300 K", "program": "The DFT code and BoltzTraP2 26.3.1"}, "notes": ["A carrier's mass is the harmonic mean over directions.", "The distance to the next band is the least at one k-point, among the states within 0.1 eV of the edge.", "A density-of-states mass gives the effective density of states at 300 K, and can lie under the conductivity mass where a band isn't parabolic.", "Values are capped at 50 mₑ. A heavier mass is only rough, and the interpolation's noise can make it far too light.", "Coordinates of k are in the reciprocal axes of the conventional cell.", "The remaining notes are on the crystal's structure and ground state.", "In a crystal of molecules, the gap in r²SCAN+rVV10 was typically 35 to 45% narrower than by G₀W₀ in our tests."], "values": {"electron_mass_mₑ": 20, "electron_masses_by_direction_mₑ": {"at 16° from b": 15, "at 18° from the normal to the bc plane": 21, "at 11° from the normal to the ab plane": 32}, "electron_density_of_states_mass_mₑ": 9.5, "effective_density_of_conduction_states_at_300_K_per_cm3": 7.3e+20, "conduction_bottom_at": "zone-boundary point k = (0.5, 0.5, 0.5)", "distance_to_the_next_conduction_band_eV": 0.04, "hole_mass_mₑ": 14, "hole_masses_by_direction_mₑ": {"along b": 6.1, "normal to the bc plane": 19, "normal to the ab plane": "over 50"}, "hole_density_of_states_mass_mₑ": 9.9, "effective_density_of_valence_states_at_300_K_per_cm3": 7.9e+20, "valence_top_at": "zone-boundary point k = (0.5, 0.5, 0.5)", "distance_to_the_next_valence_band_eV": 0.02}, "structure": {"cell": {"a": 5.853, "b": 9.454, "c": 12.575, "alpha": 72.33, "beta": 86.47, "gamma": 80.44}, "sites": [["C", "2i", 0.0132, 0.0983, 0.3084], ["C", "2i", 0.0462, 0.1629, 0.3969], ["C", "2i", 0.0979, 0.2777, 0.5722], ["C", "2i", 0.1175, 0.6971, 0.4776], ["C", "2i", 0.1601, 0.2813, 0.8747], ["C", "2i", 0.1475, 0.9594, 0.813], ["C", "2i", 0.1433, 0.7555, 0.565], ["C", "2i", 0.1297, 0.5142, 0.1106], ["C", "2i", 0.2638, 0.139, 0.4455], ["C", "2i", 0.2861, 0.1952, 0.5334], ["C", "2i", 0.3042, 0.984, 0.8913], ["C", "2i", 0.2814, 0.3694, 0.1181], ["C", "2i", 0.2967, 0.5647, 0.3543], ["H", "2i", 0.1215, 0.3221, 0.6398], ["H", "2i", 0.2235, 0.9697, 0.9735], ["H", "2i", 0.1859, 0.2914, 0.0976], ["H", "2i", 0.1776, 0.4825, 0.3719], ["H", "2i", 0.2422, 0.6575, 0.2797], ["H", "2i", 0.312, 0.7385, 0.6016], ["H", "2i", 0.3479, 0.3154, 0.2026], ["H", "2i", 0.4111, 0.0769, 0.4143], ["H", "2i", 0.4521, 0.1762, 0.5732], ["H", "2i", 0.4285, 0.3888, 0.0608], ["H", "2i", 0.463, 0.9037, 0.8977], ["H", "2i", 0.471, 0.51, 0.3422], ["O", "2i", 0.0752, 0.9764, 0.1892], ["O", "2i", 0.3115, 0.6188, 0.447], ["N", "2i", 0.0203, 0.7629, 0.0658], ["N", "2i", 0.182, 0.0152, 0.2708], ["N", "2i", 0.196, 0.8826, 0.7426], ["N", "2i", 0.1844, 0.6458, 0.0579], ["S", "2i", 0.1419, 0.4751, 0.8244], ["S", "2i", 0.4004, 0.1671, 0.8415]], "relaxed_in": "r²SCAN+rVV10", "starting_structure": "a measured one from the Crystallography Open Database"}, "ground_state": {"method": "r²SCAN+rVV10", "program": "dft", "energy_above_hull_meV_per_atom": 303, "magnetic_order": "none"}, "notes_on_the_results": {"notes": ["Holes, whose edge lies at the zone-boundary point k = (0.5, 0.5, 0.5): 6.06 mₑ along b, 19.2 normal to the bc plane and 1600 normal to the ab plane, with a harmonic mean of 13.8. Their density-of-states mass, with all bands and valleys, is 9.93 mₑ. At the edge's own wavevector, the next band lies 0.17 eV lower. Among the states within 0.1 eV of the edge, that vertical distance falls to about 0.02 eV.", "The remaining notes are on the crystal's structure and ground state.", "Its volume ends 8% smaller than in the measured structure from which it began. The calculation leaves out thermal and zero-point expansion."], "on_the_method": {"known_error": "We have no test on crystals of molecules or on bands as narrow as its electrons' and holes', whose masses depend strongly on the functional, and whose real carriers often hop as small polarons."}}, "run_times": {"this_property": ["r²SCAN+rVV10 single point with band energies, 4 runs (66 atoms, 24 k-points): from 14 s (bands at 43 k-points) to 2.6 min (bands at 320 k-points) on 16 vCPUs, summing to 5.7 min.", "BoltzTraP2, band interpolation and Boltzmann transport (66 atoms, 8 bands, 298 irreducible k-points): 3 s on 4 vCPUs (AMD EPYC).", "Together these used 92 vCPU-minutes."]}}